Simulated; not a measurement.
{"material": "amorphous SiO₂/largely crystalline HfO₂ with an oxide layer of 75% Gd and 25% Li", "family": "dipole layers between amorphous silica and largely crystalline hafnia", "design": {"dopant": "Gd", "codopant": "Li", "share": 25}, "added_cations_1e14_per_cm2": {"Gd": 5.44, "Li": 1.81}, "method": "Learned potentials made this structure. NEP89 quenched the two films, and PET-MAD relaxed them, and then, with every mass set to 25 u, melted the middle of the stack at 5000 K, held it at 3200 K for 4.5 ps, cooled it to 1400 K in 9 ps and then to 100 K, and relaxed it. r²SCAN in VASP at 420 eV (PAW, Γ point, dipole correction) then relaxed it for up to 12 steps, towards 0.12 eV/Å. Atoms tagged 0 stayed where the potentials put them, and those tagged 2 moved as one body. A threshold shift is the vacuum step of a blank, which is the same stack with a layer of HfO₂, less this stack's. The learned potential is poor for open 4f shells, so it melted Y in place of Gd, and only the DFT relaxation tells the two apart. There Gd is trivalent, with its 4f electrons held in the core, so their levels are left out of the gap. Our DFT code has no PAW file of Eu, Gd or Yb with 4f in the core, so VASP calculated these cells. The undoped ones are our DFT code's.", "check_against_measurements": "This method missed its check: for six elements, differences between mean shifts were 0.32 V off, where 0.25 was allowed and predicting no change gives 0.44. That supports a large change's direction, and not its size. The other quantities are unchecked. Measured with Gd alone, in other stacks: about −0.35 V from a cap of unknown dose, though +0.11 V without the gate's silicon overlayer (Caraveo-Frescas et al., Applied Physics Letters, 2012). No measured shift was compared for Li.", "limits": "There is no silicon channel, gate metal or fixed charge, and the layer was put at the interface by hand. The potentials have no explicit long-range electrostatics. PET-MAD's energies favour large dipoles more than r²SCAN's do, so it probably exaggerates differences between layers. The slab's free faces can set its gap. The melt's height is fixed by an assumed volume for each oxide, which the added thickness mostly repeats.", "note": "This is one small glass. Its step scatters from glass to glass by 0.6 to 1.2 V, depending on the layer, so only the mean of many is a prediction. A state's shares are of its weight inside VASP's PAW spheres, and another division would give other shares.", "zero_of_the_shifts": "The blank only adds HfO₂ to HfO₂, which should shift nothing, yet its vacuum step lies 0.26 ± 0.05 V from that of the stack with no layer, for an unknown cause. So the zero of these shifts is unsure by about that much, and those from the blank were mostly more negative than the measured ones.", "threshold_shift_of_all_cells_V": {"mean": -0.629, "standard_error": 0.085, "cells": 126, "mean_from_the_stack_with_no_layer": -0.366}, "r2SCAN": {"vacuum_step_hafnia_less_silica_eV": -0.146, "slab_gap_eV": 4.415, "highest_filled_state_shares": {"Si": 0.0, "O": 0.94, "Hf": 0.06, "Li": 0.0, "Gd": 0.01}, "lowest_empty_state_shares": {"Si": 0.34, "O": 0.51, "Hf": 0.04, "Li": 0.03, "Gd": 0.08}, "threshold_shift_V": -1.766, "largest_force_left_eV_per_angstrom": 0.165, "dopants": {"Gd": {"effective_coordination_number": 5.19, "oxygen_bond_angstrom": 2.285, "share_of_its_oxygens_on_Si": 0.43, "share_of_its_oxygens_on_Hf": 0.68}, "Li": {"effective_coordination_number": 2.43, "oxygen_bond_angstrom": 1.951, "share_of_its_oxygens_on_Si": 1.0, "share_of_its_oxygens_on_Hf": 0.0}}, "Si_O_Si_bridges": 42, "oxygens_on_one_Si": 12, "O_O_bonds": 0}, "structure_from_the_learned_potentials": {"cell_angstrom": [10.5, 10.5, 29.0], "elements": "Si Si O O O O Si Si O Si Si Si O O Si O O O O O Si Si Si O Si Si O O Si Si O Si O O O O O Si Si O O O O O O O O O O O Si O Si O O O Si O O O Si O O O O O O O O Si Si O O O O O O O O Hf Hf O Hf Hf O O Hf O O Hf Hf O O O Hf O O O O O O O Hf O O Hf Hf Hf Hf O O Hf Hf O O O Hf Hf O O O O O O Hf O O Hf Hf O O O O Hf O O Hf O O O Hf O Hf O Li Gd O O O Gd O O Gd O O Li O Gd O Gd Gd O", "tags": "010100010111011111010101011000001110111100011011101101011010000110011010122222112222222112211212121211111112222112212221112122121212211111221111111111111111111111", "positions_angstrom": [[0.085, 1.847, 6.435], [1.027, 8.096, 9.467], [5.733, 1.923, 9.098], [1.851, 2.728, 11.494], [9.48, 2.924, 5.804], [9.494, 8.159, 6.375], [8.336, 3.964, 6.431], [1.25, 8.534, 12.491], [6.788, 7.422, 6.145], [3.275, 3.492, 11.454], [6.798, 1.375, 10.188], [3.313, 1.093, 15.284], [6.843, 3.628, 5.856], [1.969, 7.107, 12.556], [5.556, 8.928, 10.946], [3.101, 5.031, 11.856], [4.57, 9.451, 12.043], [7.812, 9.532, 13.038], [8.656, 5.58, 6.326], [6.264, 7.526, 11.478], [0.212, 9.227, 6.726], [0.347, 3.36, 11.679], [4.4, 2.756, 8.703], [10.284, 2.541, 12.968], [8.275, 7.118, 6.807], [8.867, 6.878, 9.845], [1.199, 8.902, 10.884], [4.267, 8.167, 5.364], [3.259, 9.254, 6.114], [3.869, 7.798, 8.482], [1.657, 8.867, 6.003], [5.261, 3.991, 6.117], [0.588, 4.9, 17.43], [8.201, 5.588, 10.372], [2.045, 5.128, 14.314], [4.216, 2.88, 5.492], [6.567, 10.226, 10.406], [6.026, 3.369, 12.564], [6.581, 6.518, 12.734], [3.714, 3.488, 9.908], [1.594, 2.156, 5.886], [10.28, 0.24, 6.239], [2.362, 7.375, 8.91], [4.863, 8.219, 9.655], [1.972, 9.369, 13.654], [8.092, 7.309, 8.427], [8.303, 1.461, 9.472], [4.469, 2.917, 12.35], [6.192, 5.002, 12.155], [3.715, 9.208, 7.684], [0.276, 1.856, 14.367], [8.784, 8.254, 10.842], [5.203, 6.975, 6.043], [0.006, 7.776, 17.609], [8.313, 3.641, 8.011], [6.802, 2.366, 11.476], [8.688, 8.312, 12.518], [0.012, 2.103, 8.037], [10.472, 6.877, 9.532], [4.516, 6.73, 7.483], [3.172, 1.799, 6.163], [5.078, 5.465, 5.417], [3.427, 1.845, 7.774], [0.507, 4.913, 12.117], [9.995, 3.253, 10.293], [3.462, 0.288, 5.607], [4.916, 3.97, 7.73], [6.53, 3.231, 14.04], [10.224, 8.417, 13.088], [9.313, 2.744, 8.905], [1.87, 5.536, 12.789], [0.502, 9.185, 8.345], [0.045, 0.264, 17.345], [4.172, 4.236, 21.823], [1.695, 2.481, 23.581], [4.504, 5.986, 23.635], [9.754, 2.478, 23.636], [1.696, 5.983, 23.582], [7.714, 9.415, 19.908], [9.43, 5.93, 17.901], [3.061, 9.483, 22.108], [6.944, 9.484, 23.58], [5.649, 7.732, 23.21], [0.398, 4.228, 23.211], [4.172, 0.734, 21.824], [1.644, 7.733, 21.622], [0.397, 7.729, 23.21], [2.749, 9.377, 19.848], [5.278, 0.501, 18.289], [0.4, 0.729, 23.211], [8.312, 9.482, 22.108], [2.801, 6.095, 19.913], [0.047, 2.786, 15.706], [9.424, 0.73, 21.823], [4.153, 2.44, 18.403], [6.894, 7.729, 21.623], [8.197, 0.682, 18.121], [1.695, 9.481, 23.581], [6.016, 9.218, 15.602], [6.946, 5.984, 23.582], [0.023, 9.312, 19.664], [0.3, 2.722, 18.902], [6.877, 4.079, 19.452], [9.961, 0.492, 14.515], [5.563, 5.766, 19.585], [1.348, 7.725, 19.4], [1.496, 4.365, 19.376], [3.061, 5.985, 22.108], [5.647, 0.732, 23.21], [4.503, 9.482, 23.635], [6.942, 2.481, 23.58], [3.74, 9.628, 18.041], [6.988, 7.486, 15.926], [9.755, 5.98, 23.633], [1.644, 4.232, 21.625], [2.748, 7.725, 17.771], [8.311, 2.479, 22.109], [8.312, 5.98, 22.108], [4.501, 2.485, 23.636], [3.116, 4.395, 17.949], [2.804, 0.899, 18.191], [8.719, 9.082, 15.983], [9.422, 4.228, 21.824], [8.075, 2.453, 20.014], [3.062, 2.484, 22.108], [6.894, 0.731, 21.624], [2.797, 2.727, 19.971], [5.646, 4.233, 23.212], [9.407, 2.203, 17.405], [6.892, 4.234, 21.625], [7.84, 7.666, 17.934], [1.644, 0.734, 21.623], [9.423, 7.731, 21.821], [6.728, 7.494, 19.603], [8.412, 4.038, 17.926], [5.102, 8.196, 18.719], [6.806, 0.868, 19.565], [8.094, 5.894, 19.849], [4.173, 7.734, 21.822], [9.754, 9.48, 23.635], [9.139, 9.343, 18.157], [0.23, 6.015, 19.641], [4.164, 6.253, 18.216], [2.975, 10.083, 16.016], [8.498, 9.866, 9.843], [0.473, 9.398, 15.549], [7.979, 2.117, 15.994], [1.918, 1.657, 14.513], [5.547, 6.318, 16.719], [1.95, 3.926, 16.013], [8.345, 5.924, 16.051], [5.54, 2.492, 19.921], [1.164, 0.769, 19.482], [5.836, 6.955, 14.096], [5.771, 3.654, 17.748], [6.436, 5.514, 10.253], [4.524, 0.714, 14.326], [4.295, 9.08, 14.12], [8.162, 6.842, 13.038], [7.575, 0.206, 14.908], [6.994, 4.066, 15.996], [3.625, 2.369, 16.257]]}, "structure_after_r2SCAN": {"cell_angstrom": [10.5, 10.5, 29.0], "elements": "Si Si O O O O Si Si O Si Si Si O O Si O O O O O Si Si Si O Si Si O O Si Si O Si O O O O O Si Si O O O O O O O O O O O Si O Si O O O Si O O O Si O O O O O O O O Si Si O O O O O O O O Hf Hf O Hf Hf O O Hf O O Hf Hf O O O Hf O O O O O O O Hf O O Hf Hf Hf Hf O O Hf Hf O O O Hf Hf O O O O O O Hf O O Hf Hf O O O O Hf O O Hf O O O Hf O Hf O Li Gd O O O Gd O O Gd O O Li O Gd O Gd Gd O", "tags": "010100010111011111010101011000001110111100011011101101011010000110011010122222112222222112211212121211111112222112212221112122121212211111221111111111111111111111", "positions_angstrom": [[0.085, 1.847, 6.435], [0.999, 8.064, 9.44], [5.733, 1.923, 9.098], [1.788, 2.684, 11.49], [9.48, 2.924, 5.804], [9.494, 8.159, 6.375], [8.336, 3.964, 6.431], [1.122, 8.458, 12.444], [6.788, 7.422, 6.145], [3.224, 3.418, 11.418], [6.822, 1.307, 10.129], [3.07, 1.011, 15.232], [6.843, 3.628, 5.856], [1.966, 7.083, 12.437], [5.595, 8.871, 10.928], [3.103, 4.913, 11.986], [4.619, 9.446, 12.008], [7.679, 9.346, 12.967], [8.656, 5.58, 6.326], [6.201, 7.398, 11.427], [0.212, 9.227, 6.726], [0.292, 3.336, 11.68], [4.4, 2.756, 8.703], [10.144, 2.5, 12.91], [8.275, 7.118, 6.807], [8.861, 6.8, 9.808], [1.079, 8.878, 10.857], [4.267, 8.167, 5.364], [3.259, 9.254, 6.114], [3.869, 7.798, 8.482], [1.657, 8.867, 6.003], [5.261, 3.991, 6.117], [0.264, 4.859, 17.334], [8.199, 5.486, 10.282], [1.952, 5.273, 14.379], [4.216, 2.88, 5.492], [6.605, 10.155, 10.334], [5.986, 3.232, 12.453], [6.502, 6.365, 12.675], [3.626, 3.502, 9.858], [1.594, 2.156, 5.886], [10.28, 0.24, 6.239], [2.362, 7.375, 8.91], [4.874, 8.207, 9.634], [1.781, 9.347, 13.59], [8.092, 7.309, 8.427], [8.32, 1.421, 9.414], [4.458, 2.732, 12.162], [6.138, 4.864, 12.046], [3.715, 9.208, 7.684], [0.025, 1.752, 14.311], [8.742, 8.145, 10.816], [5.203, 6.975, 6.043], [-0.327, 7.716, 17.51], [8.313, 3.641, 8.011], [6.856, 2.246, 11.445], [8.589, 8.143, 12.48], [0.012, 2.103, 8.037], [10.465, 6.825, 9.476], [4.516, 6.73, 7.483], [3.172, 1.799, 6.163], [5.078, 5.465, 5.417], [3.427, 1.845, 7.774], [0.496, 4.877, 12.142], [9.969, 3.257, 10.286], [3.462, 0.288, 5.607], [4.916, 3.97, 7.73], [6.399, 3.062, 13.948], [10.121, 8.222, 13.065], [9.313, 2.744, 8.905], [1.846, 5.525, 12.812], [0.502, 9.185, 8.345], [-0.298, 0.19, 17.243], [3.778, 4.17, 21.716], [1.301, 2.414, 23.474], [4.11, 5.92, 23.528], [9.36, 2.412, 23.529], [1.301, 5.917, 23.475], [7.346, 9.346, 19.807], [9.103, 5.858, 17.825], [2.667, 9.416, 22.001], [6.55, 9.418, 23.473], [5.255, 7.666, 23.103], [0.004, 4.162, 23.104], [3.778, 0.668, 21.717], [1.25, 7.667, 21.515], [0.003, 7.663, 23.102], [2.383, 9.303, 19.759], [4.943, 0.416, 18.222], [0.006, 0.663, 23.104], [7.918, 9.415, 22.001], [2.438, 6.043, 19.806], [-0.27, 2.685, 15.632], [9.03, 0.664, 21.716], [3.821, 2.37, 18.335], [6.5, 7.663, 21.516], [7.896, 0.622, 18.074], [1.301, 9.415, 23.474], [5.751, 9.127, 15.471], [6.552, 5.918, 23.475], [-0.347, 9.218, 19.568], [-0.045, 2.701, 18.782], [6.524, 4.024, 19.361], [9.715, 0.382, 14.397], [5.21, 5.705, 19.469], [0.995, 7.662, 19.308], [1.156, 4.31, 19.282], [2.667, 5.919, 22.001], [5.253, 0.666, 23.103], [4.109, 9.416, 23.528], [6.548, 2.415, 23.473], [3.401, 9.563, 17.981], [6.72, 7.42, 15.88], [9.361, 5.913, 23.526], [1.25, 4.166, 21.518], [2.4, 7.676, 17.671], [7.917, 2.413, 22.002], [7.918, 5.914, 22.001], [4.107, 2.419, 23.529], [2.791, 4.328, 17.876], [2.48, 0.838, 18.102], [8.39, 9.006, 15.914], [9.028, 4.162, 21.717], [7.713, 2.4, 19.918], [2.667, 2.418, 22.001], [6.5, 0.665, 21.517], [2.428, 2.669, 19.872], [5.252, 4.167, 23.104], [9.07, 2.136, 17.323], [6.498, 4.167, 21.518], [7.519, 7.591, 17.866], [1.25, 0.668, 21.516], [9.028, 7.665, 21.714], [6.371, 7.424, 19.51], [8.075, 3.988, 17.836], [4.744, 8.127, 18.644], [6.47, 0.807, 19.474], [7.723, 5.829, 19.768], [3.779, 7.668, 21.714], [9.36, 9.413, 23.528], [8.788, 9.279, 18.076], [-0.124, 5.954, 19.539], [3.82, 6.201, 18.133], [2.729, 10.016, 15.962], [8.546, 9.806, 9.837], [0.192, 9.245, 15.531], [7.651, 2.038, 15.953], [1.67, 1.6, 14.485], [5.233, 6.293, 16.656], [1.653, 3.852, 15.939], [8.053, 5.869, 15.975], [5.194, 2.423, 19.827], [0.795, 0.714, 19.375], [5.738, 6.761, 14.031], [5.428, 3.597, 17.677], [6.416, 5.516, 10.175], [4.272, 0.63, 14.256], [4.049, 8.969, 14.026], [8.086, 6.659, 12.959], [7.274, 0.167, 14.772], [6.656, 4.026, 15.91], [3.397, 2.293, 16.19]]}, "run_times": ["melt and quench of 2 cells with the learned potential PET-MAD, 64 runs (162 atoms): 2,185 to 7,418 s each on 4 vCPUs (AMD EPYC, Intel Xeon).", "r²SCAN relaxation in VASP, 126 runs (162 atoms): 1,263 to 5,955 s each on 16 vCPUs (AMD EPYC, Intel Xeon).", "HSE06 single point in VASP, 4 runs (162 atoms): 1,555 to 2,656 s each on 16 vCPUs (AMD EPYC)."]}